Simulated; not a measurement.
{"formula": "CsAcMnSe3", "space_group": "Cmcm", "property": "refractive index and optical absorption", "method": {"name": "r²SCAN+rVV10 by independent particles, moved to HSE06's gap, without excitons, local fields, phonons or spin–orbit coupling", "program": "dft", "known_error": "We have no test on magnets, and in our tests on 54 other crystals with direct gaps over 1.2 eV, it missed the refractive index measured below the gap by 3% on average."}, "notes": ["In a magnet one shift for all transitions is crude, and those within an ion's own shell, which colour many such crystals, are missing.", "The onsets share the error of HSE06's gap. In our tests on eight chalcogenides of divalent manganese, HSE06 missed the measured gap by 0.3 eV on average, and was about 1 eV too narrow in the one oxide.", "The remaining notes are on the crystal's structure and ground state.", "Without a U, the gap in r²SCAN+rVV10 of a compound with moments on an open d shell can be several times too narrow.", "r²SCAN+rVV10 can choose the wrong magnetic order, or give one to a crystal that really has none."], "caution": "Some of these results are doubtful; see the notes after them.", "values": {"refractive_index_at_long_wavelengths": 2.16, "electronic_permittivity": 4.66, "refractive_index_at_589_nm": 2.27, "refractive_index_at_589_nm_by_polarisation": {"along a": 2.31, "along b": 2.16, "along c": 2.33}, "birefringence_at_long_wavelengths": 0.136, "birefringence_at_589_nm": 0.176, "abbe_number": 14, "onset_of_direct_absorption_at_1_per_μm_eV": 3.29, "onset_above_band_gap_eV": 0.22, "onset_of_direct_absorption_at_10_per_μm_eV": 3.65, "direct_absorption_at_589_nm_per_μm": 0, "efficiency_of_an_ideal_solar_cell_0.5_μm_thick_by_direct_absorption_percent": 2.2}, "structure": {"cell": {"a": 4.476, "b": 15.474, "c": 11.976}, "sites": [["Cs", "4c", 0, 0.2606, 0.25], ["Mn", "4c", 0, 0.5409, 0.25], ["Ac", "4a", 0, 0, 0], ["Se", "4c", 0, 0.9491, 0.25], ["Se", "8f", 0, 0.3738, 0.573]], "relaxed_in": "r²SCAN+rVV10", "starting_structure": "a guess, made by putting other elements into another crystal's structure, and relaxing or resizing it with learned potentials"}, "ground_state": {"method": "r²SCAN+rVV10", "program": "dft", "energy_above_hull_meV_per_atom": 44, "magnetic_order": "antiferromagnetic"}, "notes_on_the_results": {"notes": ["Every transition is moved up by 0.88 eV, which makes the least direct gap 3.09 eV, as in HSE06. The band gap in HSE06 is 3.07 eV, and without phonons nothing is absorbed between the two.", "The transition across r²SCAN+rVV10's least direct gap is forbidden or nearly so: its Kane energy 2|p|²/m is under 0.01 eV. The first transition at that point whose mean Kane energy is 1 eV or more lies 1.63 eV higher.", "Some polarisation reaches 1 per μm at 3.27 eV, and at 3.49 eV all of them do, a spread of 0.22 eV. By axis, it is first reached at 3.33 eV along a, 3.44 eV along b and 3.27 eV along c.", "Up to 10 eV, the mean ε₂, smoothed by 0.1 eV, has peaks of 3.0 at 3.9 eV, 5.1 at 5.6 eV and 6.3 at 7.5 eV.", "Sunlight (AM1.5G) offers 1.5 mA/cm² above the band gap of 3.07 eV, of which a film 500 nm thick on a mirror, with no reflection at its front, absorbs 0.9. With only the radiative loss of a perfect absorber with that gap, a film's efficiency would be 2.2%.", "The order of its spins splits polarisations that the given structure makes alike, so the spread of the onsets is unsure, and the birefringence may owe something to that order."]}, "run_times": {"this_property": ["HSE06 single point with band energies (24 atoms, 6 k-points, bands at 3 k-points, spin-polarised): 36 s on 32 vCPUs (AMD EPYC).", "r²SCAN+rVV10 single point with independent-particle optics, 2 runs (24 atoms, 48 k-points, spin-polarised): 56 s (1 k-point for the optics, 116 empty bands) and 54 min (209 empty bands, k·p interpolation between the k-points) on 16 vCPUs.", "Together these used 15 vCPU-hours."]}}